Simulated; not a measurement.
{"formula": "YSc3Se2", "space_group": "C2/m", "property": "Bader charges", "method": {"name": "r²SCAN, with Bader's analysis of the density", "program": "our DFT code", "known_error": "In our tests on over 100 crystals, our DFT code's and VASP's mean charges of an element differed by 0.01 e in the median, and by about 0.3 e at most, in perchlorates, where our DFT code's match a calculation with all the electrons."}, "notes": ["Sites are numbered by element in the order of the structure's list, and are given only where an element's atoms differ by 0.05 e or more.", "A Bader charge is not an oxidation state: in a salt it's usually smaller, and in an alloy it also counts how the atoms share the space.", "Our own script averages the atoms' charges, and gives any maximum of the density on a bond between two like atoms of a non-metal or metalloid to those atoms.", "Electrons between the atoms, as in an electride, count as an atom's unless the density has a maximum there."], "caution": "The crystal's structure or ground state is in some doubt; see the notes after the results.", "values": {"mean_charges_e": {"Y": 1.61, "Sc": 0.51, "Se": -1.57}, "charges_of_unlike_sites_e": {"Sc1": -0.08, "Sc2": 0.53, "Sc3": 1.07}, "mean_basin_volumes_Å3": {"Y": 16.9, "Sc": 19.8, "Se": 30.0}}, "structure": {"cell": {"a": 15.007, "b": 3.809, "c": 10.115, "beta": 109.3}, "sites": [["Y", "4i", 0.1215, 0, 0.0428], ["Sc", "4i", 0.0589, 0, 0.4028], ["Sc", "4i", 0.2836, 0, 0.6202], ["Sc", "4i", 0.3725, 0, 0.3293], ["Se", "4i", 0.2301, 0, 0.8497], ["Se", "4i", 0.4843, 0, 0.8215]], "relaxed_in": "r²SCAN", "starting_structure": "a calculated one from the Alexandria database"}, "ground_state": {"method": "r²SCAN", "program": "our DFT code", "energy_above_hull_meV_per_atom": 83, "magnetic_order": "antiferromagnetic", "kind_of_order_is_decided_in_this_method": false}, "notes_on_the_results": {"notes": ["The remaining notes are on the crystal's structure and ground state.", "The magnetic order is undecided, since the lowest states are too close to rank with confidence. Only some starts reach its moments, and DFT often gives such a metal moments that the real one lacks, so this one's may not be real."]}, "run_times": {"this_property": ["Our DFT code, r²SCAN single point with Bader charges (24 atoms, 200 k-points, spin-polarised): 7.3 min on 32 vCPUs (AMD EPYC)."]}}